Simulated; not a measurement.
{"formula": "La5IrSn2", "space_group": "Pbam", "property": "Mössbauer parameters", "of": {"nucleus": "119Sn"}, "method": {"name": "r²SCAN", "program": "dft", "known_error": "In our tests its isomer shifts missed 27 measured ones by 0.12 mm/s on average, and its splittings were typically a quarter off, and too large for tin(II)."}, "notes": ["The parameters are for atoms at rest. Velocities are for the γ ray of 23.87 keV. The splitting has the sign of eQVzz, for the excited level's tabulated quadrupole moment Q of −132 mb (Stone, IAEA, INDC(NDS)-0833, 2021).", "The isomer shift is against CaSnO₃ or SnO₂, from the density at the nucleus by a straight line that is fitted to the measured shifts of 27 sites. How well it ranks similar crystals hasn't been tested.", "Spin–orbit coupling is left out, which can move the gradients at and beside Ir and Sn. In our tests it moved some heavy elements' by next to nothing, and Bi's in Bi₂Se₃ by over half."], "structure": {"cell": {"a": 8.429, "b": 12.715, "c": 4.825}, "sites": [["La", "2a", 0, 0, 0], ["La", "4g", 0.1286, 0.3027, 0], ["La", "4h", 0.1927, 0.5665, 0.5], ["Ir", "2c", 0, 0.5, 0], ["Sn", "4h", 0.083, 0.8291, 0.5]], "relaxed_in": "r²SCAN", "starting_structure": "a calculated one from the Alexandria database"}, "values": {"sites": {"Sn": {"isomer_shift_mm_per_s": 1.86, "quadrupole_splitting_mm_per_s": -0.41, "Vzz_1e21_V_per_m2": 4.95, "asymmetry": 0.15, "Vzz_axis": "along a"}}}, "ground_state": {"method": "r²SCAN", "program": "dft", "energy_above_hull_meV_per_atom": 0, "magnetic_order": "none"}, "notes_on_the_results": {"notes": ["By Löwdin's projections, Sn's valence shell holds 1.39 s and 3.22 p electrons, of which the p orbital along the axis of Vzz holds 1.05 electrons, and the two across it 1.09 each on average. These counts move charge from anions to cations, so they compare only between sites with like neighbours, and to about 0.03 electron. In our tests an imbalance of under 0.2 electron followed the gradient poorly. In a few test crystals an s electron was worth about +3.6 mm/s of shift, and a p electron −0.4."]}, "run_times": {"this_property": ["r²SCAN single point with electric field gradients, 2 runs (16 atoms): 17 s (160 k-points) and 26 s (384 k-points) on 16 vCPUs (AMD EPYC).", "r²SCAN single point (16 atoms, 160 k-points): 29 s on 16 vCPUs (AMD EPYC).", "Together these used 19 vCPU-minutes."]}}